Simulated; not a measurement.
{"subject": "Diffusion of one Pt adatom on Al(111) under 3% of biaxial tension", "series": ["Adatoms on Al(111) under 3% of biaxial tension, in which the adatom changes", "Pt adatoms on Al(111), under strain, in which the biaxial strain changes"], "substrate": "The cell has Al₆₄ and one adatom, in 11.62 × 11.62 Å at 60°, and is 22.4 Å high. It was cut from the fcc crystal (a = 3.990 Å in r²SCAN+rVV10), with close-packed rows along x, and its lowest 32 atoms are held. The clean slab was relaxed in each semilocal method, also from one random shake, which found nothing lower by over 0.02 eV. No other reconstruction was tried, whatever the real face does.", "method": {"r²SCAN+rVV10": "Plane-wave PAW in our DFT code, with a cutoff of 570 eV (the middle of a smooth one), 3 × 3 k-points centred on Γ, Gaussian smearing of 0.15 eV extrapolated to zero, and a dipole correction. Sites and saddles were run without spin, unless a test of each found a lower magnetic state. Each site and saddle is converged to 0.03 eV/Å on DFT's own forces, and each saddle's DFT curvature along its path is negative or nearly zero, unless a doubt says otherwise. Forces had an SCF tolerance of 1e-6 eV an atom, which is looser than the default. Each energy had the default, and the program's search for lower electronic states.", "PBEsol": "Converged in the same way at its own lattice constant (+0.6%), with a cutoff of 420 eV. Its points began at r²SCAN+rVV10's, and it had no search of its own for other sites or paths.", "RPBE": "Converged in the same way at its own lattice constant (+1.9%), with a cutoff of 420 eV. r²SCAN+rVV10's points didn't give its barriers, so it had a search of its own, from those paths.", "search": "The learned potential PET-MAD-S v1.6.0, corrected to this case's 39 r²SCAN+rVV10 points, proposed the structures. From 6 unlike places it found 3 sites and traced 3 paths between sites, and 6 exchanges with one surface atom, of which DFT followed the lowest if it came within about 0.6 eV of the hops. Every energy here is DFT's, but which sites a saddle joins, and the stability of each point in other directions, rest on that corrected potential.", "left_out": "The energies have no zero-point or thermal part, and no spin–orbit coupling. The cell is neutral, and the surface has no defects but those named."}, "known_errors": ["No measurement on a strained, capped, alloyed or partly covered metal was compared. Against 87 measured barriers on flat faces, mostly of metals, r²SCAN+rVV10's median error is 26% (0.08 eV), more often too high than too low, which misses our mark of 20%. Between cases that share an adatom or a substrate and differ by over 0.1 eV, it has the right order in 169 of 186 pairs, with a mean error of 47% of the mean difference. The measurements have errors too, and those of different laboratories sometimes differ severalfold. On the 67 that all three have, the median errors are 25% in r²SCAN+rVV10, 26% in PBEsol and 19% in RPBE.", "Against 26 measured adsorption energies of metal atoms, nearly all on metals, r²SCAN+rVV10's median error is 26% (0.53 eV; always guessing the measured median gives 15%), and it binds too strongly in 21. That misses our mark of 10%.", "A harder search from other starts, begun on another potential, was made for 24 random cases of this sort. It changed none of 31 barriers by over 0.03 eV, and 2 more had a value in only one of the searches. Rearranged structures are only met by chance, and it met one over 0.1 eV below the usual search's lowest in 1 of those cases. In one its lowest site was 1.6 eV (20%) higher.", "In 15 random cases on flat metals, two more layers with a finer k-mesh and more vacuum changed barriers by a mean of 0.01 eV (2% of their mean size) and at most 0.03 eV, and adsorption energies by a mean of 0.04 eV (1% or less of their mean size) and at most 0.14 eV. In 1 case the larger cell gave no barrier. In one more the two cells' lowest sites were unlike structures, 2.8 eV apart.", "In 11 random cases on flat metals, a wider cell changed barriers by a mean of 0.01 eV (3% of their mean size) and at most 0.07 eV, and adsorption energies by a mean of 0.04 eV (1% of their mean size) and at most 0.11 eV. In one more the two cells' lowest sites were unlike structures, 1.1 eV apart."], "meanings": "An adsorption energy is from the clean slab and the free atom, and is negative where the atom binds. A barrier for hopping is the highest saddle on the lowest route that was found from the adatom's lowest site to a copy of it, less that site's energy. A structure counts as rearranged, and not as a site, if an atom of the slab has left its place, or if the adatom lies over 2 Å below where it would touch the slab from above (by covalent radii). In an exchange the adatom takes a surface atom's place, and that atom becomes the adatom. Its barrier also counts from the lowest site.", "doubts": ["Some of these results are doubtful; see the notes after them."], "energies_eV": {"barrier for hopping, in the easiest direction": {"r²SCAN+rVV10": 0.156, "PBEsol": 0.267, "RPBE": 0.158}, "barrier for exchange with a surface atom": {"r²SCAN+rVV10": 0.087, "PBEsol": 0.042, "RPBE": 0.08}, "adsorption energy": {"r²SCAN+rVV10": -6.742, "PBEsol": -7.168, "RPBE": -5.925}}, "agreement_between_methods": ["The barrier for hopping spans 0.111 eV among these 3 methods, or 57% of their mean size.", "The adsorption energy spans 1.243 eV among these 3 methods, or 19% of their mean size.", "Of the easiest hop and exchange, exchange is lower in r²SCAN+rVV10, PBEsol and RPBE.", "They agree on the sign of each energy that more than one of them gives."], "second_code": "r²SCAN+rVV10 single points in VASP, on our DFT code's structures in that functional, at 600 eV and with its own PAW datasets, put the barrier for hopping in the easiest direction at 0.164 eV. That is +0.008 eV (+5%) from our DFT code's, and VASP's largest force on a free atom is 0.03 eV/Å.", "rates_per_second": {"about": "At 25, 100, 250 and 400 °C, for crossing one copy of that saddle from the site that its barrier counts from, by transition-state theory with no tunnelling or recrossing. The prefactors haven't been checked against measurements, and an error of 0.1 eV in a barrier changes a rate 49-fold at 25 °C and 5.6-fold at 400 °C.", "hopping, in the easiest direction": {"prefactor": "6.2e12, 7.8e12, 1.1e13, 1.4e13 (assumed to be kT/h, so these rates may be tenfold off or more)", "note": "The barrier is under 3 kT from 400 °C in r²SCAN+rVV10 and RPBE. The motion is then no longer by separate hops, and the rate is only a scale.", "r²SCAN+rVV10": "1.4e10, 6.1e10, 3.4e11, 9.5e11", "PBEsol": "1.9e8, 1.9e9, 2.9e10, 1.4e11", "RPBE": "1.3e10, 5.7e10, 3.3e11, 9.2e11", "fastest_over_slowest": "75, 32, 12, 6.8"}, "exchange with a surface atom": {"prefactor": "6.2e12, 7.8e12, 1.1e13, 1.4e13 (assumed to be kT/h, so these rates may be tenfold off or more)", "note": "The barrier is under 3 kT from 25 °C in PBEsol, and from 100 °C in r²SCAN+rVV10 and RPBE. The motion is then no longer by separate hops, and the rate is only a scale.", "r²SCAN+rVV10": "2.1e11, 5.2e11, 1.6e12, 3.1e12", "PBEsol": "1.2e12, 2.1e12, 4.3e12, 6.8e12", "RPBE": "2.8e11, 6.5e11, 1.8e12, 3.5e12", "fastest_over_slowest": "5.8, 4.1, 2.7, 2.2"}}, "routes_in_r²SCAN+rVV10": {"barrier for hopping, in the easiest direction": "Routes of this height span the whole plane. On the corrected potential one of them has 4 moves, of 1.0, 0.9, 0.9 and 1.0 Å, and advances by (1.5, -2.5) Å.", "barrier for exchange with a surface atom": "On the corrected potential the Al atom that is pushed out ends 2.4 Å from where the adatom was."}, "sites_and_saddles_in_r²SCAN+rVV10": {"lowest site": {"place": "an hcp hollow (above an atom of the second layer)", "nearest_neighbours_A": "3 Al at 2.33, 1 Al at 2.58", "height_over_the_clean_slab's_outermost_atom_A": 0.71, "most_displaced_atom_of_the_slab": "Al, by 0.58 Å", "adatom's_Hirshfeld_moment_muB": 0.0, "change_in_the_work_function_eV": 0.1, "atoms_around_the_adatom_A": "Pt 0.00 0.00 0.00; Al 1.95 1.12 -0.62; Al 0.00 -2.25 -0.62; Al -1.95 1.12 -0.62; Al 0.00 0.00 -2.58; Al 2.86 -1.65 -0.67; Al 0.00 3.30 -0.67; Al -2.86 -1.65 -0.67; Al 2.91 0.00 -2.96; Al 1.46 -2.52 -2.96; Al 1.45 2.52 -2.96; Al -1.45 2.52 -2.96; Al -1.46 -2.52 -2.96; Al -2.91 0.00 -2.96"}, "saddle of the hop": {"energy_over_the_lowest_site_eV": 0.156, "place": "0.4 Å from an fcc hollow (above no atom of the second layer)", "nearest_neighbours_A": "2 Al at 2.34, 1 Al at 2.43", "height_over_the_clean_slab's_outermost_atom_A": 1.47, "most_displaced_atom_of_the_slab": "Al, by 0.30 Å", "adatom's_Bader_charge_e": -2.08, "adatom's_Hirshfeld_moment_muB": 0.0, "change_in_the_work_function_eV": 0.09, "adatom's_rough_share_of_the_motion_along_the_path": 0.47, "atoms_around_the_adatom_A": "Pt 0.00 0.00 0.00; Al -0.48 1.75 -1.47; Al 1.28 -1.29 -1.47; Al -1.79 -1.03 -1.28; Al 2.39 1.38 -1.33; Al 1.08 0.63 -3.69; Al -3.32 1.51 -1.49; Al -0.36 -3.63 -1.49; Al -1.80 0.63 -3.69; Al -0.35 -1.88 -3.69"}, "saddle of the exchange": {"energy_over_the_lowest_site_eV": 0.087, "nearest_neighbours_A": "1 Al at 2.31, 2 Al at 2.35, 1 Al at 2.52", "height_over_the_clean_slab's_outermost_atom_A": 0.52, "most_displaced_atom_of_the_slab": "Al, by 1.06 Å, with its neighbours 1 Pt at 2.31, 2 Al at 2.50 Å", "adatom's_Hirshfeld_moment_muB": 0.0, "change_in_the_work_function_eV": 0.13, "adatom's_rough_share_of_the_motion_along_the_path": 0.13, "atoms_around_the_adatom_A": "Pt 0.00 0.00 0.00; Al 0.01 -2.31 0.01; Al -1.82 1.43 -0.42; Al 1.82 1.43 -0.42; Al 0.00 0.26 -2.51; Al -2.65 -1.31 -0.44; Al 2.66 -1.30 -0.44; Al 0.00 3.76 -0.54; Al -1.42 -2.27 -2.73; Al 1.42 -2.27 -2.73; Al -2.90 0.29 -2.77; Al 2.90 0.29 -2.77"}, "other site 1": {"energy_over_the_lowest_site_eV": 0.101, "place": "an fcc hollow (above no atom of the second layer)", "nearest_neighbours_A": "3 Al at 2.36", "height_over_the_clean_slab's_outermost_atom_A": 1.54, "most_displaced_atom_of_the_slab": "Al, by 0.20 Å", "adatom's_Bader_charge_e": -1.97, "adatom's_Hirshfeld_moment_muB": 0.0, "change_in_the_work_function_eV": 0.05, "atoms_around_the_adatom_A": "Pt 0.00 0.00 0.00; Al -1.60 -0.93 -1.47; Al 0.00 1.86 -1.46; Al 1.61 -0.93 -1.46; Al 2.93 1.69 -1.55; Al 0.00 -3.38 -1.55; Al -2.93 1.69 -1.55; Al 1.44 0.83 -3.76; Al 0.00 -1.67 -3.76; Al -1.44 0.83 -3.76"}, "other site 2": {"energy_over_the_lowest_site_eV": 0.105, "place": "a bridge", "nearest_neighbours_A": "2 Al at 2.33, 1 Al at 2.55, 1 Al at 2.58", "height_over_the_clean_slab's_outermost_atom_A": 1.38, "most_displaced_atom_of_the_slab": "Al, by 0.40 Å", "adatom's_Bader_charge_e": -2.41, "adatom's_Hirshfeld_moment_muB": 0.0, "change_in_the_work_function_eV": 0.14, "atoms_around_the_adatom_A": "Pt 0.00 0.00 0.00; Al -0.98 1.57 -1.42; Al 0.87 -1.63 -1.42; Al 1.97 1.13 -1.16; Al -2.01 -1.16 -1.13; Al 0.68 0.39 -3.59; Al 3.69 -1.32 -1.39; Al 0.71 3.86 -1.39"}}, "in_the_other_searches": {"RPBE": {"lowest site": {"place": "an hcp hollow (above an atom of the second layer)", "nearest_neighbours_A": "3 Al at 2.38, 1 Al at 2.61", "size_of_the_adatom's_moment_muB": 0.0}, "saddle of the easiest hop": {"place": "0.4 Å from an fcc hollow (above no atom of the second layer)", "nearest_neighbours_A": "2 Al at 2.39, 1 Al at 2.47", "size_of_the_adatom's_moment_muB": 0.0}}}, "clean_surface": {"work_function_eV": {"r²SCAN+rVV10": 4.02, "PBEsol": 3.98, "RPBE": 3.85}}, "free_atom": {"moment_muB": {"r²SCAN+rVV10": 2.0, "PBEsol": 2.0, "RPBE": 2.0}, "has_fractional_occupations_in": ["PBEsol"]}, "notes_on_the_results": {"doubts": ["The search met a structure in which the atom has gone beneath the surface, or displaced or reacted with its atoms, and which is 0.63 eV lower in RPBE. So any barriers are those of a metastable adatom, and the barrier to that structure, which wasn't calculated, may be lower.", "At the lowest site the atom lies at least partly within the top layer, so it is no ordinary adatom, and a hop's barrier includes its climb out."]}, "run_times": ["r²SCAN+rVV10 relaxation of a bulk metal in our DFT code (1 atoms): 7 s on 8 vCPUs (AMD EPYC).", "r²SCAN+rVV10 relaxation of a clean slab in our DFT code (64 atoms): 92 s on 16 vCPUs (AMD EPYC).", "search for sites and paths on the learned potential PET-MAD-S v1.6.0 (65 atoms): 541 s on 8 vCPUs (AMD EPYC).", "r²SCAN+rVV10 single points that steer the search in our DFT code, 5 runs (65 atoms): 13 to 15 s each on one H100.", "search for sites and paths on the learned potential PET-MAD-S v1.6.0, corrected to the DFT points so far, 8 runs (65 atoms): 327 to 730 s each on 8 vCPUs (AMD EPYC, Intel Xeon).", "r²SCAN+rVV10 points that settle a minimum, and its search for lower states, in our DFT code, 5 runs (65 atoms): 33 to 48 s each on one H100.", "r²SCAN+rVV10 points that settle a saddle, and its search for lower states, in our DFT code, 3 runs (65 atoms): 35 to 46 s each on one H100.", "r²SCAN+rVV10 single point of a clean slab, with the search for lower states, in our DFT code (64 atoms): 15 s on one H100.", "r²SCAN+rVV10 states of a free atom in our DFT code (1 atoms): 323 s on 8 vCPUs (AMD EPYC).", "PBEsol relaxation of a bulk metal in our DFT code (1 atoms): 5 s on 8 vCPUs (AMD EPYC).", "PBEsol relaxation of a clean slab in our DFT code, 2 runs (64 atoms): 7 to 57 s each on 16 vCPUs (AMD EPYC).", "PBEsol single point of a clean slab, with the search for lower states, in our DFT code (64 atoms): 96 s on 16 vCPUs (Intel Xeon 6975P-C).", "PBEsol states of a free atom in our DFT code (1 atoms): 16 s on 8 vCPUs (AMD EPYC).", "PBEsol points that settle a minimum, and its search for lower states, in our DFT code, 3 runs (65 atoms): 28 to 34 s each on one H100.", "PBEsol points that settle a saddle, and its search for lower states, in our DFT code, 3 runs (65 atoms): 31 to 35 s each on one H100.", "RPBE relaxation of a bulk metal in our DFT code (1 atoms): 6 s on 8 vCPUs (AMD EPYC).", "RPBE relaxation of a clean slab in our DFT code, 2 runs (64 atoms): 11 to 60 s each on 16 vCPUs (AMD EPYC, Intel Xeon).", "RPBE single point of a clean slab, with the search for lower states, in our DFT code (64 atoms): 108 s on 16 vCPUs (AMD EPYC 9755).", "RPBE states of a free atom in our DFT code (1 atoms): 24 s on 8 vCPUs (AMD EPYC).", "RPBE points that settle a minimum, and its search for lower states, in our DFT code, 5 runs (65 atoms): 20 to 43 s each on one H100.", "RPBE points that settle a saddle, and its search for lower states, in our DFT code, 4 runs (65 atoms): 36 to 53 s each on one H100.", "RPBE single points that steer the search in our DFT code (65 atoms): 10 s on one H100."]}